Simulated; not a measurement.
{"formula": "Ti5FeZn4", "space_group": "P4/mmm", "property": "magnetic moments under pressure", "method": {"name": "r²SCAN, from cells of slightly less and more volume with the shape and atoms relaxed, at 0 K", "program": "dft", "known_error": "In our tests of r²SCAN on three strongly magnetic metals, the net moment's fall with pressure was within 12% of the measured one in two of them, but three times too small in YFe₂, and in 29 crystals whose d ln m/d ln V was 1 or more, another meta-GGA found no magnetic order in half, and typically differed by a factor of two in the rest."}, "notes": ["The remaining notes are on the crystal's structure and ground state.", "r²SCAN puts the magnetic metals Cr, Fe and Co too low in energy beside many of their compounds, so one that has been made can seem unstable, most of all where that element is among its competing phases.", "r²SCAN can give a metal moments that are too large, or that the real one lacks, and can choose the wrong order."], "values": {"log_moment_slope_with_log_volume": 1.75, "hydrostatic_bulk_modulus_GPa": 119}, "structure": {"cell": {"a": 3.019, "c": 16.484}, "sites": [["Ti", "1a", 0, 0, 0], ["Ti", "2g", 0, 0, 0.2084], ["Ti", "2g", 0, 0, 0.4133], ["Fe", "1d", 0.5, 0.5, 0.5], ["Zn", "2h", 0.5, 0.5, 0.1045], ["Zn", "2h", 0.5, 0.5, 0.3113]], "relaxed_in": "r²SCAN", "starting_structure": "a calculated one from the Alexandria database"}, "ground_state": {"method": "r²SCAN", "program": "dft", "energy_above_hull_meV_per_atom": 21, "magnetic_order": "ferrimagnetic"}, "notes_on_the_results": {"notes": ["With 2% less and more volume (steps of 0.02 in ln V), and the shape and atoms relaxed, in the same magnetic order, the pressure changes by +2.50 and −2.28 GPa, which is a bulk modulus of 119 GPa. Each 1% of volume changes a by 0.24% and c by 0.52%.", "The integral of the spin density's size, which is 0.63 μB per atom, changes by −3.50% when squeezed and by +3.51% when stretched, so d ln m/d ln V is 1.75. The net moment changes by −0.029 and +0.030 μB per formula unit."]}, "run_times": {"this_property": ["r²SCAN relaxation in a fixed cell, 5 runs (10 atoms, 576 k-points, spin-polarised): from 17 s (4 steps) to 28 s (3 steps) on 16 vCPUs, summing to 2.0 min."]}}